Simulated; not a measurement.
{"material": "amorphous SiO₂/largely crystalline HfO₂ with an oxide layer of 50% Ba and 50% Y, at 3.6×10¹⁴ cations/cm²", "family": "thinner and thicker dipole layers between amorphous silica and largely crystalline hafnia", "design": {"dopant": "Y", "codopant": "Ba", "share": 50, "cations": 4}, "added_cations_1e14_per_cm2": {"Ba": 1.81, "Y": 1.81}, "method": "Learned potentials made this structure. NEP89 quenched the two films, and PET-MAD relaxed them, and then, with every mass set to 25 u, melted the middle of the stack at 5000 K, held it at 3200 K for 4.5 ps, cooled it to 1400 K in 9 ps and then to 100 K, and relaxed it. r²SCAN at 500 eV (PAW, Γ point, dipole correction) then relaxed it for up to 12 steps, towards 0.12 eV/Å. Atoms tagged 0 stayed where the potentials put them, and those tagged 2 moved as one body. The undoped stacks' and crystalline oxides' values were calculated beforehand in the DFT code, with the same PAW files. A threshold shift is the vacuum step of a blank, which is the same stack with a layer of HfO₂, less this stack's. The blank's layer has as many cations as this one. What HSE06 adds to the blank is taken from a blank with eight. No cell was tested for whether bonds still join the silica to the hafnia.", "check_against_measurements": "At this dose the method failed its check. With La, Al and Y, mean shifts from the blank were 0.165 V off, where predicting no shift gives 0.166, though the three came out in the measured order. From the stack with no layer, which wasn't the check's zero, they were 0.05 V off. The measured values were interpolated or scaled from other doses, and the other elements and quantities are unchecked at this one. No measured shift was compared for Ba. Measured with Y alone, in other stacks: −0.14 V for 0.1 nm of its oxide, and −0.22 V for 0.7 nm (Zheng et al., IEEE Transactions on Electron Devices, 2022).", "limits": "There is no silicon channel, gate metal or fixed charge, and the layer was put at the interface by hand. The potentials have no explicit long-range electrostatics. PET-MAD's energies favour large dipoles more than r²SCAN's do, so it probably exaggerates differences between layers. The slab's free faces can set its gap. The melt's height is fixed by an assumed volume for each oxide, which the added thickness mostly repeats.", "note": "This is one small glass. Its step scatters from glass to glass by 0.6 to 1.2 V, depending on the layer, so only the mean of many is a prediction. A state's shares are as the DFT code divides it among the atoms, and another division would give other shares.", "zero_of_the_shifts": "The blank only adds HfO₂ to HfO₂, which should shift nothing, yet its vacuum step lies 0.21 ± 0.05 V from that of the stack with no layer, for an unknown cause. So the zero of these shifts is unsure by about that much, and those from the blank were mostly more negative than the measured ones.", "threshold_shift_of_all_cells_V": {"mean": -0.535, "standard_error": 0.074, "cells": 128, "mean_from_the_stack_with_no_layer": -0.322}, "r2SCAN": {"vacuum_step_hafnia_less_silica_eV": -1.845, "slab_gap_eV": 3.704, "highest_filled_state_shares": {"Si": 0.04, "O": 0.94, "Hf": 0.0, "Y": 0.01, "Ba": 0.01}, "lowest_empty_state_shares": {"Si": 0.0, "O": 0.39, "Hf": 0.61, "Y": 0.0, "Ba": 0.0}, "threshold_shift_V": 0.243, "largest_force_left_eV_per_angstrom": 0.111, "dopants": {"Ba": {"effective_coordination_number": 7.08, "oxygen_bond_angstrom": 2.84, "share_of_its_oxygens_on_Si": 0.65, "share_of_its_oxygens_on_Hf": 0.47}, "Y": {"effective_coordination_number": 5.28, "oxygen_bond_angstrom": 2.25, "share_of_its_oxygens_on_Si": 0.5, "share_of_its_oxygens_on_Hf": 0.5}}, "Si_O_Si_bridges": 44, "oxygens_on_one_Si": 8, "O_O_bonds": 0}, "structure_from_the_learned_potentials": {"cell_angstrom": [10.5, 10.5, 28.0], "elements": "Si Si O O Si O O Si O Si Si Si O O O O Si Si O O O O Si O O O O O Si O Si O O O O O Si O Si O Si O O O O O O O O O Si O Si Si Si Si O Si O O O O O Si Si O O O O O O Si O O O O O O Hf O O O O O Hf O O Hf O Hf O O Hf O O O Hf Hf O Hf Hf O O Hf O O O O Hf Hf O Hf Hf Hf O O O O Hf O O O O O O O Hf O Hf Hf O O Hf O O O O Hf Hf Hf O Hf O O O O Y Ba Ba Y O O O", "tags": "100111101110010111010010101001011010100111000111111010001110000100111010112212212112222221111121121222211212222121211112221111112122212121211122111111111", "positions_angstrom": [[6.808, 8.572, 14.628], [10.06, 7.42, 6.26], [2.42, 7.739, 7.398], [3.538, 7.883, 9.654], [7.096, 1.097, 12.531], [0.968, 3.59, 9.509], [7.224, 6.946, 11.107], [6.4, 3.985, 6.806], [4.81, 1.758, 15.096], [1.803, 1.58, 12.086], [6.048, 3.812, 12.072], [7.18, 6.887, 5.954], [9.618, 8.591, 7.312], [3.045, 1.152, 13.121], [2.889, 2.609, 8.322], [0.686, 9.302, 9.675], [2.122, 4.154, 10.566], [7.705, 3.788, 9.555], [6.654, 5.325, 5.864], [2.077, 5.747, 10.887], [2.307, 5.9, 5.603], [6.117, 7.909, 5.223], [5.972, 6.844, 12.148], [0.992, 3.598, 6.797], [3.719, 4.111, 10.06], [8.722, 7.001, 5.394], [9.925, 7.127, 10.623], [6.251, 1.048, 8.37], [8.091, 9.01, 7.677], [6.1, 5.308, 12.69], [3.432, 8.661, 8.249], [2.012, 0.86, 10.616], [8.171, 0.638, 13.596], [0.709, 1.144, 8.244], [8.276, 2.241, 9.442], [4.889, 4.062, 7.376], [8.733, 6.198, 11.257], [2.571, 5.163, 8.077], [4.986, 8.916, 5.848], [1.868, 8.092, 11.662], [1.539, 0.104, 9.236], [10.061, 9.224, 12.143], [0.806, 8.001, 5.356], [0.138, 6.085, 7.021], [6.625, 2.439, 6.225], [4.685, 3.174, 12.698], [6.312, 3.806, 10.449], [8.985, 5.804, 12.806], [0.485, 1.216, 12.864], [8.682, 4.834, 10.314], [2.966, 7.112, 10.962], [2.778, 10.134, 8.241], [0.324, 8.438, 11.037], [1.266, 2.675, 8.131], [3.678, 4.028, 8.443], [6.469, 0.862, 6.746], [4.354, 6.975, 11.82], [4.511, 1.764, 13.506], [1.963, 2.665, 17.251], [7.447, 4.266, 8.006], [7.717, 10.283, 6.689], [4.834, 8.659, 7.454], [3.55, 8.438, 5.162], [7.471, 0.791, 9.464], [1.484, 5.181, 6.851], [7.299, 7.582, 7.439], [1.914, 3.218, 11.876], [8.083, 9.807, 9.097], [7.166, 0.574, 11.013], [5.354, 0.035, 5.821], [5.549, 0.71, 12.851], [2.321, 7.546, 5.784], [5.088, 7.933, 19.282], [7.339, 4.455, 15.246], [3.584, 4.37, 22.787], [6.029, 7.865, 22.835], [10.042, 1.041, 18.659], [6.349, 6.113, 21.023], [7.466, 0.865, 21.303], [2.484, 6.148, 16.988], [3.628, 6.11, 20.827], [7.175, 9.64, 17.393], [2.372, 7.919, 19.1], [8.883, 9.612, 20.826], [7.466, 4.364, 21.309], [8.837, 7.865, 22.784], [3.583, 0.866, 22.778], [2.217, 7.862, 21.305], [6.024, 0.86, 22.828], [1.099, 4.646, 17.187], [5.069, 3.089, 17.452], [0.052, 1.0, 15.682], [8.71, 9.749, 18.686], [8.415, 8.455, 14.612], [8.83, 0.867, 22.779], [7.591, 0.896, 19.278], [1.312, 7.996, 17.008], [10.131, 6.112, 22.412], [10.34, 9.258, 17.641], [2.218, 4.364, 21.309], [4.882, 9.61, 22.406], [6.348, 2.615, 21.021], [1.103, 9.613, 21.025], [6.64, 4.317, 17.03], [2.377, 9.799, 17.038], [6.028, 4.36, 22.838], [0.15, 6.508, 17.874], [8.876, 2.618, 20.827], [4.88, 6.111, 22.414], [2.214, 0.865, 21.307], [3.627, 2.621, 20.828], [9.032, 5.916, 18.773], [7.469, 7.862, 21.308], [3.535, 2.539, 18.583], [1.098, 6.112, 21.018], [2.472, 0.831, 19.174], [10.1, 4.071, 18.477], [7.896, 6.122, 17.197], [8.715, 2.517, 18.723], [8.835, 4.37, 22.784], [3.63, 9.61, 20.822], [1.097, 2.613, 21.017], [4.784, 0.646, 18.022], [5.389, 5.769, 17.759], [2.755, 4.437, 19.077], [7.578, 2.327, 17.014], [0.998, 0.758, 17.314], [7.972, 7.817, 19.142], [10.13, 9.612, 22.414], [3.717, 6.348, 18.652], [0.779, 7.86, 22.834], [0.773, 0.865, 22.836], [4.879, 2.613, 22.414], [4.343, 8.261, 17.054], [0.778, 4.361, 22.835], [7.597, 4.303, 19.089], [3.586, 7.864, 22.777], [3.771, 9.486, 18.636], [10.128, 2.613, 22.412], [6.3, 7.694, 17.577], [7.218, 2.771, 12.582], [6.039, 0.956, 16.532], [6.353, 9.611, 21.015], [8.876, 6.115, 20.826], [10.481, 4.853, 15.633], [6.399, 7.314, 15.565], [8.66, 6.164, 14.949], [9.529, 2.981, 14.014], [3.532, 8.962, 14.377], [10.017, 9.943, 14.091], [6.109, 8.093, 13.197], [6.027, 9.896, 15.141], [1.014, 8.32, 15.13]]}, "structure_after_r2SCAN": {"cell_angstrom": [10.5, 10.5, 28.0], "elements": "Si Si O O Si O O Si O Si Si Si O O O O Si Si O O O O Si O O O O O Si O Si O O O O O Si O Si O Si O O O O O O O O O Si O Si Si Si Si O Si O O O O O Si Si O O O O O O Si O O O O O O Hf O O O O O Hf O O Hf O Hf O O Hf O O O Hf Hf O Hf Hf O O Hf O O O O Hf Hf O Hf Hf Hf O O O O Hf O O O O O O O Hf O Hf Hf O O Hf O O O O Hf Hf Hf O Hf O O O O Y Ba Ba Y O O O", "tags": "100111101110010111010010101001011010100111000111111010001110000100111010112212212112222221111121121222211212222121211112221111112122212121211122111111111", "positions_angstrom": [[6.615, 8.656, 14.522], [10.06, 7.42, 6.26], [2.42, 7.739, 7.398], [3.505, 7.882, 9.65], [6.97, 1.128, 12.484], [0.946, 3.594, 9.491], [7.158, 6.931, 10.953], [6.4, 3.985, 6.806], [4.678, 1.896, 14.999], [1.717, 1.568, 12.026], [5.957, 3.84, 11.99], [7.18, 6.887, 5.954], [9.618, 8.591, 7.312], [2.925, 1.18, 13.096], [2.889, 2.609, 8.322], [0.646, 9.321, 9.662], [2.084, 4.156, 10.559], [7.686, 3.766, 9.54], [6.654, 5.325, 5.864], [2.028, 5.744, 10.892], [2.307, 5.9, 5.603], [6.117, 7.909, 5.223], [5.926, 6.879, 12.029], [0.992, 3.598, 6.797], [3.683, 4.116, 10.064], [8.722, 7.001, 5.394], [9.882, 7.105, 10.512], [6.251, 1.048, 8.37], [8.091, 9.01, 7.677], [6.04, 5.344, 12.579], [3.432, 8.661, 8.249], [2.029, 0.863, 10.578], [8.029, 0.668, 13.558], [0.709, 1.144, 8.244], [8.278, 2.227, 9.452], [4.889, 4.062, 7.376], [8.67, 6.215, 11.162], [2.571, 5.163, 8.077], [4.986, 8.916, 5.848], [1.786, 8.09, 11.632], [1.529, 0.098, 9.219], [9.909, 9.141, 12.086], [0.806, 8.001, 5.356], [0.138, 6.085, 7.021], [6.625, 2.439, 6.225], [4.576, 3.231, 12.601], [6.262, 3.799, 10.374], [8.886, 5.858, 12.72], [0.367, 1.163, 12.722], [8.664, 4.802, 10.3], [2.9, 7.119, 10.942], [2.778, 10.134, 8.241], [0.245, 8.423, 10.985], [1.266, 2.675, 8.131], [3.678, 4.028, 8.443], [6.469, 0.862, 6.746], [4.284, 6.994, 11.803], [4.384, 1.828, 13.416], [1.622, 2.79, 17.127], [7.447, 4.266, 8.006], [7.717, 10.283, 6.689], [4.834, 8.659, 7.454], [3.55, 8.438, 5.162], [7.463, 0.783, 9.46], [1.484, 5.181, 6.851], [7.299, 7.582, 7.439], [1.816, 3.215, 11.857], [8.081, 9.803, 9.097], [7.106, 0.566, 10.99], [5.354, 0.035, 5.821], [5.41, 0.78, 12.744], [2.321, 7.546, 5.784], [4.734, 8.071, 19.14], [7.058, 4.553, 15.132], [3.201, 4.505, 22.644], [5.646, 7.999, 22.692], [9.679, 1.173, 18.503], [5.966, 6.247, 20.88], [7.083, 1.0, 21.159], [2.144, 6.276, 16.872], [3.245, 6.244, 20.683], [6.853, 9.757, 17.263], [2.019, 8.054, 18.964], [8.5, 9.747, 20.683], [7.083, 4.498, 21.166], [8.454, 8.0, 22.64], [3.2, 1.0, 22.635], [1.834, 7.996, 21.161], [5.641, 0.995, 22.684], [0.773, 4.76, 17.091], [4.694, 3.28, 17.373], [-0.197, 1.1, 15.523], [8.376, 9.879, 18.554], [8.214, 8.488, 14.663], [8.447, 1.002, 22.636], [7.229, 1.019, 19.133], [0.985, 8.115, 16.901], [9.748, 6.247, 22.268], [10.002, 9.391, 17.498], [1.834, 4.499, 21.166], [4.499, 9.745, 22.263], [5.965, 2.75, 20.877], [0.72, 9.748, 20.881], [6.28, 4.44, 16.884], [2.039, 9.921, 16.924], [5.645, 4.494, 22.695], [-0.212, 6.628, 17.726], [8.493, 2.753, 20.683], [4.496, 6.246, 22.271], [1.831, 0.999, 21.164], [3.244, 2.755, 20.685], [8.664, 6.045, 18.624], [7.086, 7.997, 21.165], [3.18, 2.671, 18.45], [0.715, 6.247, 20.874], [2.117, 0.952, 19.042], [9.73, 4.202, 18.336], [7.541, 6.254, 17.047], [8.36, 2.648, 18.587], [8.452, 4.505, 22.641], [3.247, 9.745, 20.679], [0.714, 2.748, 20.874], [4.438, 0.787, 17.866], [5.042, 5.916, 17.625], [2.364, 4.574, 18.951], [7.232, 2.452, 16.896], [0.671, 0.876, 17.187], [7.611, 7.944, 19.001], [9.746, 9.747, 22.27], [3.37, 6.477, 18.525], [0.396, 7.995, 22.691], [0.39, 0.999, 22.693], [4.496, 2.748, 22.27], [3.998, 8.4, 16.917], [0.394, 4.495, 22.691], [7.23, 4.433, 18.942], [3.203, 7.998, 22.634], [3.424, 9.64, 18.502], [9.745, 2.748, 22.268], [5.949, 7.806, 17.434], [7.112, 2.798, 12.527], [5.796, 1.007, 16.429], [5.97, 9.746, 20.872], [8.493, 6.25, 20.683], [10.21, 4.914, 15.505], [5.989, 7.454, 15.414], [8.433, 6.191, 14.835], [9.494, 3.042, 13.783], [3.351, 8.849, 14.27], [9.841, 9.953, 14.002], [6.122, 8.158, 13.021], [5.825, 9.999, 14.978], [0.789, 8.382, 15.008]]}, "run_times": ["melt and quench of 2 cells with the learned potential PET-MAD, 64 runs (153 atoms): 1,870 to 5,090 s each on 4 vCPUs (AMD EPYC, Intel Xeon).", "r²SCAN relaxation, 128 runs (153 atoms): 103 to 1,250 s each on 16 vCPUs (AMD EPYC, Intel Xeon).", "HSE06 single point, 4 runs (153 atoms): 381 to 768 s each on 16 vCPUs (AMD EPYC, Intel Xeon)."]}